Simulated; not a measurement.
{"formula": "CaInAl", "space_group": "Pnma", "property": "optical response and colour of a metal", "method": {"name": "r²SCAN", "program": "dft", "known_error": "In our tests on 21 metals, its reflectance near 633 nm missed the measured one by 4 percentage points in the median, but by 19 to 28 in copper, TiN and AuAl₂, and in an earlier test by 38 in VN."}, "notes": ["The spectrum is that of independent particles, without local fields or spin–orbit coupling. The free electrons' damping isn't calculated, but taken as 0.1 eV. The transitions between bands are smeared by 0.1 eV, and their lifetimes, which would smooth peaks and dips, are left out.", "A reflectance is a flat surface's at normal incidence, and the colour is that of its mirror reflection in daylight. They and ε are means over polarisations. The film is free-standing and has that mean ε, and the sunlight is AM1.5G. The sphere is far smaller than the wavelength, and a value for a range is a mean over photon energy.", "The lowest plasmon is taken as the first energy at which ε₁ rises through zero with an ε₂ under 2, or under 5 if that zero is sharp. The strongest peak of energy loss can lie far higher. Over 8 eV ε₁ often grazes zero, so the plasmon can be many eV wide, and another zero could have counted. Its energy hasn't been tested against measurement."], "structure": {"cell": {"a": 7.615, "b": 4.764, "c": 8.183}, "sites": [["Ca", "4c", 0.0001, 0.25, 0.2081], ["In", "4c", 0.1995, 0.25, 0.5884], ["Al", "4c", 0.3107, 0.25, 0.912]], "relaxed_in": "r²SCAN", "starting_structure": "a calculated one from the Alexandria database"}, "values": {"unscreened_plasma_energy_of_free_electrons_eV": 3.39, "least_unscreened_plasma_energy_over_polarisations_eV": 2.6, "polarisation_of_plasmon_and_onset": "along b", "lowest_plasmon_eV": 12.06, "interband_onset_eV": null, "reflectance_percent": {"450 nm": 63, "550 nm": 61, "633 nm": 56, "650 nm": 56}, "permittivity_at_633_nm": {"ε1": 6.0, "ε2": 29}, "interband_ε2": {"0.5 eV": 31, "0.75 eV": 34, "1 eV": 24, "1.25 eV": 27, "1.5 eV": 25, "2 eV": 29, "3 eV": 16, "5 eV": 4.3}, "colour_CIELAB": {"L*": 82, "a*": -2, "b*": -2, "C*": 3}, "sunlight_absorbed_by_an_opaque_piece_percent": 42, "daylight_through_a_10_nm_film_percent": 15, "width_of_hyperbolic_range_eV": 0.0, "absorption_of_a_small_sphere_in_water_um2_per_um3": {"400 to 700 nm": 11, "700 to 1350 nm": 4.5}, "mean_interband_ε2_from_800_to_2500_nm": 28}, "ground_state": {"method": "r²SCAN", "program": "dft", "energy_above_hull_meV_per_atom": 51, "magnetic_order": "none"}, "notes_on_the_results": {"notes": ["The free electrons' plasma energy is 3.39 eV (2.6 along a, 3.9 along b and 3.5 along c). The plasmon is given for light polarised along b, where the crystal conducts best. That polarisation's ε₁ first rises through zero at 0.88 eV, but with an ε₂ of 28 that is too damped to count as a plasmon. The lowest zero that is sharp, or has little loss, is the plasmon at 12.06 eV.", "Up to 8 eV, the mean ε₂ of the transitions between bands has a local peak of 30 at 2.1 eV. For light polarised along b, the ε₂ of the transitions between bands is already over 1 at 0.3 eV, the lowest energy that is looked at, so no onset is given. A clear window, in which it stays under 1 just above the plasmon, is looked for only where the plasmon lies under 5 eV.", "At 633 nm, depending on the polarisation, it reflects 56% along a, 53% along b and 60% along c, a contrast of 7 points.", "The absorption of a small sphere of it in water has no strong, clear peak between 0.5 and 5 eV, but rises to 122 μm² per μm³ by 5 eV. The sphere's plasmon needs ε₁ near −3.5 and a small ε₂.", "From 0.40 eV to 0.87 eV, ε₁ is negative for one polarisation and positive for another, and that is the widest of several such stretches. But to count as hyperbolic it has to be larger in size than ε₂ in both, and no such range is 0.05 eV wide. Within that stretch it comes nearest at 0.55 eV, where ε is 25 + 32i along a, −29 + 36i along b and −3.7 + 44i along c."]}, "run_times": {"this_property": ["r²SCAN single point with independent-particle optics (12 atoms, 224 k-points, 112-point k-mesh for the optics, 157 bands, k·p interpolation between the k-points): 2.5 min on 4 vCPUs (AMD EPYC)."]}}